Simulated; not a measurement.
{"material": "amorphous Hf₈₀La₂₀ oxide", "nominal_atomic_percent": {"Hf": 27.59, "La": 6.9, "O": 65.52}, "how_its_cells_were_made": "The learned potential PET-MAD-S 1.6 cooled 6 melts of about 100 atoms (starting temperature 4400 K) at 96 to 98 K/ps, with its pressure corrected to DFT's, to 45% of their starting temperature, and then to 300 K in a few ps. VASP, in r²SCAN+rVV10 without spin, then relaxed each glass's atoms and volume at 0 K. Springs kept the hot anions from pairing. So fast a quench leaves more disorder than a real glass has, and the composition may really crystallise or unmix.", "cell": "Number 1 of 6. One cell's values scatter about the glass's.", "atoms_in_the_cell": {"Hf": 27, "La": 6, "O": 63}, "structure": {"method": "A learned potential's quench, last relaxed in r²SCAN+rVV10 by our DFT code.", "cubic_cell_side_angstrom": 10.867, "positions_angstrom": {"Hf": [[8.47, 5.08, 10.58], [8.96, 9.64, 8.83], [5.65, 4.77, 8.56], [3.8, 4.8, 3.85], [8.94, 0.81, 6.09], [3.26, 1.39, 2.08], [8.15, 6.46, 7.36], [0.53, 2.54, 3.71], [8.01, 2.19, 9.05], [3.64, 1.46, 5.34], [7.78, 0.21, 2.83], [6.67, 6.14, 2.51], [3.34, 8.8, 8.94], [6.67, 3.58, 5.54], [5.99, 9.64, 7.16], [6.13, 7.45, 10.45], [0.79, 3.71, 0.01], [6.64, 3.09, 2.35], [2.3, 4.22, 7.24], [3.11, 6.96, 1.06], [9.76, 1.43, 0.72], [3.87, 7.13, 6.22], [8.55, 8.27, 4.87], [5.56, 10.55, 10.81], [4.07, 3.99, 0.34], [4.93, 1.59, 8.25], [10.12, 3.92, 6.52]], "La": [[1.3, 9.98, 0.45], [0.75, 6.37, 4.54], [0.49, 6.77, 9.01], [4.65, 8.86, 3.39], [1.24, 9.96, 4.26], [0.99, 1.11, 8.04]], "O": [[4.86, 5.76, 10.33], [2.48, 5.81, 2.72], [9.11, 6.43, 5.6], [10.71, 2.94, 1.86], [6.36, 2.87, 7.59], [10.49, 9.29, 9.97], [6.56, 5.27, 6.71], [6.24, 1.29, 9.84], [8.08, 10.31, 4.73], [9.63, 2.15, 7.69], [6.89, 1.8, 3.88], [3.9, 0.28, 3.7], [9.54, 10.71, 1.97], [7.8, 4.55, 1.55], [6.32, 10.18, 1.82], [0.99, 2.91, 6.29], [4.53, 8.69, 10.65], [1.3, 3.76, 8.93], [7.07, 6.22, 9.13], [5.06, 4.67, 2.12], [5.01, 2.33, 1.42], [7.02, 3.82, 9.87], [2.59, 2.77, 3.78], [7.64, 8.45, 6.75], [2.4, 7.68, 7.59], [10.39, 8.4, 4.22], [4.88, 6.4, 4.36], [1.39, 0.7, 2.47], [3.97, 5.36, 7.6], [10.37, 1.09, 4.63], [4.76, 10.44, 8.7], [2.37, 5.21, 0.15], [5.15, 0.63, 6.39], [9.13, 4.86, 8.1], [2.15, 7.85, 10.35], [6.96, 4.59, 3.87], [5.04, 7.94, 7.99], [7.29, 7.77, 3.5], [10.61, 4.21, 4.46], [5.13, 7.22, 1.65], [7.54, 0.25, 7.58], [8.5, 2.86, 5.69], [10.46, 5.44, 10.78], [0.62, 1.5, 10.52], [4.76, 3.27, 4.99], [0.63, 5.46, 6.91], [3.69, 0.11, 0.63], [2.51, 8.54, 2.11], [9.3, 7.61, 8.54], [7.02, 9.22, 9.76], [4.39, 3.26, 9.41], [10.06, 10.38, 7.17], [7.61, 6.82, 0.75], [2.11, 0.37, 5.9], [2.49, 2.9, 0.94], [2.16, 10.35, 9.11], [3.3, 2.35, 7.27], [2.72, 5.32, 5.46], [2.58, 8.04, 4.91], [7.85, 1.76, 1.48], [5.04, 8.82, 5.64], [8.85, 0.57, 9.94], [9.37, 3.14, 10.38]]}}, "density": {"method": "The volume that VASP's r²SCAN+rVV10 gave after the learned potential's quench.", "known_error": "It was 4% from the measured density (root mean square) in 45 oxide glasses and dense films.", "g_per_cm3": 8.62}, "thermal_conductivity": {"method": "Calculated by the harmonic theory of Allen and Feldman, in r²SCAN+rVV10 without spin, by our plane-wave PAW DFT code. That relaxed the cell's atoms again at its volume, to 0.003 eV/Å, and found its force constants by perturbation theory, at 500 eV and Γ. They were interpolated to 4×4×4 wavevectors, with the long-ranged forces of the Born charges. A mode's diffusivity sums its couplings to the others by the heat flux, and we gave that sum's delta function a Gaussian's standard deviation of 1.1 meV, which is four spacings of the lower half of the modes. The modes have Bose–Einstein statistics, and the structure is frozen at every temperature. Anharmonicity, the long free paths of sound waves, any electrons' heat and a film's interfaces are left out.", "known_error": "It usually reads low, and it failed its check on films. For about 55 bulk oxide glasses at room temperature, it gave a median 0.8 of the measured value, and 0.65 to 1.1 for eight in ten. About a quarter of those were measured as diffusivities, which we multiplied by our own heat capacities. For 19 oxide and nitride films the median was 0.8 too, but that range was 0.5 to 1.6, and it predicted the changes between one laboratory's films no better than assuming none. In–Zn and In–Ga–Zn oxides read 0.45 to 0.75, and no oxide of Hf or Zr could be checked. Other temperatures are nearly unchecked, and the cold values can be much lower still, as Si₃N₄'s was at 100 K.", "at_300_k_w_per_m_k": 0.815, "along_x_y_and_z_at_300_k_w_per_m_k": [0.8, 0.854, 0.792], "by_temperature_w_per_m_k": {"100 K": 0.427, "150 K": 0.574, "200 K": 0.683, "250 K": 0.761, "300 K": 0.815, "400 K": 0.882, "500 K": 0.919, "600 K": 0.941}}, "dielectric_response": {"method": "Perturbation theory in r²SCAN+rVV10 by our DFT code, on a shifted 2×2×2 mesh, with the ions' part from the harmonic modes at Γ. One soft mode can dominate that part in a cell.", "known_error": "These weren't themselves checked against measurements. In 356 oxide cells both constants were a median 2% above those of a method in VASP, whose static constant erred by about 25% against measured oxides. That one was 1.6 to 1.8 times too high for five of nine films with much La or Zr, and only 0.4 to 0.6 of the four highest measured constants, those of Nb₂O₅, SrTa₂O₆, LaLuO₃ and a bismuth borate.", "electronic_dielectric_constant": 4.24, "static_dielectric_constant": 20.4, "mean_born_charges_e": {"Hf": 4.91, "La": 4.26, "O": -2.51}}, "run_times": ["r²SCAN+rVV10 relaxation, perturbation theory with a field and Allen–Feldman sums in our DFT code (96 atoms): 735 s on 16 vCPUs (AMD EPYC)."]}